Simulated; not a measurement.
{"formula": "La6IrAg5", "space_group": "Cmmm", "property": "optical response and colour of a metal", "method": {"name": "r²SCAN", "program": "dft", "known_error": "In our tests on 21 metals, its reflectance near 633 nm missed the measured one by 4 percentage points in the median, but by 19 to 28 in copper, TiN and AuAl₂, and in an earlier test by 38 in VN."}, "notes": ["The spectrum is that of independent particles, without local fields or spin–orbit coupling. The free electrons' damping isn't calculated, but taken as 0.1 eV. The transitions between bands are smeared by 0.1 eV, and their lifetimes, which would smooth peaks and dips, are left out.", "A reflectance is a flat surface's at normal incidence, and the colour is that of its mirror reflection in daylight. They and ε are means over polarisations. The film is free-standing and has that mean ε, and the sunlight is AM1.5G. The sphere is far smaller than the wavelength, and a value for a range is a mean over photon energy. The dip is the lowest clear local minimum from 390 to 750 nm, and its place is only rough.", "r²SCAN puts the filled d bands of Ag too high, so any transitions from them begin too low, in a true metal by some tenths of an eV. r²SCAN misplaces the f levels of La, so the transitions from or to them are unreliable.", "The lowest plasmon is taken as the first energy at which ε₁ rises through zero with an ε₂ under 2, or under 5 if that zero is sharp. The strongest peak of energy loss can lie far higher. Over 8 eV ε₁ often grazes zero, so the plasmon can be many eV wide, and another zero could have counted. Its energy hasn't been tested against measurement."], "structure": {"cell": {"a": 5.283, "b": 16.036, "c": 7.596}, "sites": [["La", "4k", 0, 0, 0.2293], ["La", "8n", 0, 0.3461, 0.2407], ["Ir", "2b", 0.5, 0, 0], ["Ag", "2c", 0.5, 0, 0.5], ["Ag", "4i", 0, 0.1853, 0], ["Ag", "4j", 0, 0.1712, 0.5]], "relaxed_in": "r²SCAN", "starting_structure": "a calculated one from the Alexandria database"}, "values": {"unscreened_plasma_energy_of_free_electrons_eV": 3.51, "least_unscreened_plasma_energy_over_polarisations_eV": 3.04, "polarisation_of_plasmon_and_onset": "along a", "lowest_plasmon_eV": 10.84, "interband_onset_eV": null, "reflectance_percent": {"450 nm": 46, "550 nm": 55, "633 nm": 48, "650 nm": 47}, "permittivity_at_633_nm": {"ε1": 1.3, "ε2": 15}, "dip_in_reflectance": {"wavelength_nm": 670, "reflectance_percent": 46}, "interband_ε2": {"0.5 eV": 73, "0.75 eV": 40, "1 eV": 22, "1.25 eV": 17, "1.5 eV": 13, "2 eV": 15, "3 eV": 8.5, "5 eV": 6.2}, "colour_CIELAB": {"L*": 78, "a*": -8, "b*": 6, "C*": 10}, "sunlight_absorbed_by_an_opaque_piece_percent": 42, "daylight_through_a_10_nm_film_percent": 28, "width_of_hyperbolic_range_eV": 0.0, "absorption_of_a_small_sphere_in_water_um2_per_um3": {"400 to 700 nm": 23, "700 to 1350 nm": 8.4}, "mean_interband_ε2_from_800_to_2500_nm": 29}, "ground_state": {"method": "r²SCAN", "program": "dft", "energy_above_hull_meV_per_atom": 24, "magnetic_order": "none"}, "notes_on_the_results": {"notes": ["The free electrons' plasma energy is 3.51 eV (3.9 along a, 3.6 along b and 3.0 along c). The plasmon is given for light polarised along a, where the crystal conducts best. That polarisation's ε₁ first rises through zero at 1.80 eV, but with an ε₂ of 13 that is too damped to count as a plasmon. The lowest zero that is sharp, or has little loss, is the plasmon at 10.84 eV.", "Up to 8 eV, the mean ε₂ of the transitions between bands has a local peak of 17 at 2.2 eV. For light polarised along a, the ε₂ of the transitions between bands is already over 1 at 0.3 eV, the lowest energy that is looked at, so no onset is given. A clear window, in which it stays under 1 just above the plasmon, is looked for only where the plasmon lies under 5 eV.", "The absorption of a small sphere of it in water has no strong, clear peak between 0.5 and 5 eV, but rises to 66 μm² per μm³ by 5 eV. The sphere's plasmon needs ε₁ near −3.5 and a small ε₂.", "From 3.34 eV to 4.05 eV, ε₁ is negative for one polarisation and positive for another, and that is the widest of several such stretches. But to count as hyperbolic it has to be larger in size than ε₂ in both, and no such range is 0.05 eV wide. Within that stretch it comes nearest at 3.81 eV, where ε is 0.76 + 8.0i along a, 0.28 + 7.9i along b and −0.78 + 8.2i along c."]}, "run_times": {"this_property": ["r²SCAN single point with independent-particle optics (12 atoms, 192 k-points, 96-point k-mesh for the optics, 257 bands, k·p interpolation between the k-points): 3.4 min on 4 vCPUs (AMD EPYC)."]}}